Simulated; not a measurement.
{"formula": "CaCuF5", "space_group": "P2_1/c", "property": "electric field gradients and quadrupole couplings", "method": {"name": "r²SCAN", "program": "dft", "known_error": "In our tests on 74 crystals, none a known magnet or with a U, 83 quadrupole couplings lay typically 10% from the measured ones, but small ones can be far off, and in four salts with nearly degenerate d orbitals Fe's Mössbauer splittings were mostly 1.6 to 3 times too large."}, "notes": ["The gradients are for atoms at rest. Vzz is the tensor's principal value of largest size. A coupling is the size of eQVzz/h, for the isotope's tabulated quadrupole moment Q (Stone, IAEA, INDC(NDS)-0833, 2021). A site's number counts its element's sites in the structure's order.", "The gradients are those of the magnetic state, whose order, uneven filling of the orbitals or slight distortion can give a site a gradient or an asymmetry that the structure's symmetry forbids. Where it makes a site's atoms differ, the largest is given. An NQR line leaves out the hyperfine field of that order, which would split it.", "The remaining notes are on the crystal's structure and ground state.", "r²SCAN can choose the wrong magnetic order, or give one to a crystal that really has none."], "caution": "The crystal's structure or ground state is in some doubt; see the notes after the results.", "values": {"sites": {"Ca": {"Vzz_1e21_V_per_m2": 1.98, "asymmetry": 0.56, "isotope": "43Ca", "quadrupole_coupling_size_MHz": 1.96, "highest_NQR_line_MHz": 0.406}, "Cu": {"Vzz_1e21_V_per_m2": 7.0, "asymmetry": 0.08, "Vzz_axis": "towards a neighbouring F", "isotope": "63Cu", "quadrupole_coupling_size_MHz": 37.3, "highest_NQR_line_MHz": 18.6}, "F1": {"Vzz_1e21_V_per_m2": 11.1, "asymmetry": 0.35}, "F2": {"Vzz_1e21_V_per_m2": 11.9, "asymmetry": 0.38}, "F3": {"Vzz_1e21_V_per_m2": 16.3, "asymmetry": 0.02}, "F4": {"Vzz_1e21_V_per_m2": 18.5, "asymmetry": 0.28}, "F5": {"Vzz_1e21_V_per_m2": 15.8, "asymmetry": 0.04}}}, "structure": {"cell": {"a": 5.369, "b": 10.007, "c": 7.449, "beta": 109.69}, "sites": [["Ca", "4e", 0.0316, 0.0203, 0.2563], ["Cu", "4e", 0.3875, 0.2457, 0.5979], ["F", "4e", 0.0968, 0.1252, 0.551], ["F", "4e", 0.1467, 0.1119, 0.0063], ["F", "4e", 0.329, 0.6423, 0.3632], ["F", "4e", 0.3616, 0.205, 0.3407], ["F", "4e", 0.3964, 0.6006, 0.8113]], "relaxed_in": "r²SCAN", "starting_structure": "a calculated one from the Materials Project"}, "ground_state": {"method": "r²SCAN", "program": "dft", "energy_above_hull_meV_per_atom": 9, "magnetic_order": "antiferromagnetic"}, "notes_on_the_results": {"notes": ["Among the atoms of Cu, Vzz lies along 2 different directions.", "By Löwdin's projections, Cu's d orbitals hold 8.75 electrons, and dxy + dx²−y² − (dxz + dyz)/2 − dz² is +0.05, with z along the axis of Vzz. These counts move charge from anions to cations, so they compare only between sites with like neighbours, and to about 0.03 electron. A positive imbalance makes Vzz more positive, but uneven p orbitals, which aren't counted, often outweigh it.", "The remaining notes are on the crystal's structure and ground state.", "Without a U, the gap in r²SCAN of a compound with moments on an open d shell can be several times too narrow."]}, "run_times": {"this_property": ["r²SCAN single point with electric field gradients (28 atoms, 108 k-points, spin-polarised): 67 s on 16 vCPUs (AMD EPYC).", "r²SCAN single point (28 atoms, 108 k-points, spin-polarised): 97 s on 16 vCPUs (AMD EPYC).", "Together these used 44 vCPU-minutes."]}}